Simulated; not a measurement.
{"material": "amorphous Hf₈₁Al₁₉ oxide", "family": "amorphous high-κ oxides", "design": {"base": "Hf", "second": "Al", "second_percent": 19, "third": null, "third_percent": 0, "fourth": null, "fourth_percent": 0, "nitrogen": 0}, "nominal_atomic_percent": {"Al": 6.54, "Hf": 27.88, "O": 65.58}, "method": "One cell of this glass, which learned potentials quenched from the melt and DFT then relaxed. One cell's values scatter about the glass's. Springs kept the hot anions from pairing. So fast a quench leaves more disorder than a real glass has, and the composition may really crystallise or unmix. VASP then calculated the cells in r²SCAN+rVV10 at one k-point, without spin. A cell counts as relaxed if no force is over 0.15 eV/Å. A learned potential proposes how the ions follow a strain or a field, and directions in which it slides are pinned. That can leave one cell's modulus a fifth too high. The moduli are Voigt's averages, an upper bound. Neighbours are counted within 1.32 times the cation's usual distance to its three nearest anions, and their means are over the cations. The mean bond length averages each kind of bond's median. The formation energy is from the elements' crystals and molecules, whose runs had their own cutoff and k-meshes, with no correction. The electrons' responses are plain r²SCAN's. The spectrum is of independent electrons on a finer mesh, with the empty bands raised by HSE06's shift. Tauc's line is fitted where α is 30,000 to 200,000 per cm, and no gap is given where it ends well below the cells' lowest transitions. The index is at 633 nm, from ε∞ in a finite field, with that spectrum's dispersion.", "check_against_measurements": {"summary": "Against measurements on dense films and bulk glasses of oxides and oxynitrides, this method's mean error, and its root-mean-square error in a change, were: density 1% low and 5% (45 cases); Young's modulus 18% low and 21% (29 cases); index 1% high and 3% (34 cases); dielectric constant κ 3% low and 37% (76 cases); Tauc gap 13% low and 23% (31 cases, and 1 with no value). Over amorphous materials of all sorts, they were 1% high and 2% for 50 bond lengths, and 1% high and 13% for 53 coordination numbers. No formation energy or thermal conductivity was compared.", "properties": {"density": {"bar": "met", "least_change_taken_as_resolved": "12%"}, "Young's modulus": {"bar": "missed, with an error in a change of 21% (23% among films), against a bar of 11% and 64% for predicting no change", "least_change_taken_as_resolved": "26%"}, "refractive index": {"bar": "missed, with an error in a change of 4.1% among films, against a bar of 3.5% and 19% for predicting no change", "least_change_taken_as_resolved": "7%"}, "dielectric constant κ": {"bar": "missed, with an error in a change of 37% (45% among films), against a bar of 15% and 90% for predicting no change", "least_change_taken_as_resolved": "57%"}, "Tauc gap": {"bar": "missed, with an error in a change of 23%, against a bar of 9% and 39% for predicting no change", "least_change_taken_as_resolved": "26%"}, "mean bond length": {"bar": "missed, with an error in a change of 2.7% among films, against a bar of 2% and 22% for predicting no change", "least_change_taken_as_resolved": "4%"}, "mean coordination number": {"bar": "missed, with an error in a change of 13% (15% among films), against a bar of 10% and 69% for predicting no change", "least_change_taken_as_resolved": "17%"}}}, "atoms_in_the_cell": {"Al": 6, "Hf": 27, "O": 63}, "density_g_per_cm3": 8.832, "youngs_modulus_gpa": 156.542, "mean_coordination": 6.091, "mean_bond_length_angstrom": 2.059, "formation_energy_ev_per_atom": -3.659, "bulk_modulus_gpa": 143.625, "shear_modulus_gpa": 59.371, "failures": [], "structure_from_the_learned_potential": {"cubic_cell_side_angstrom": 10.412, "positions_angstrom": {"Al": [[0.61, 8.631, 6.411], [6.712, 7.912, 0.497], [2.749, 2.804, 8.816], [7.944, 5.138, 9.862], [5.816, 2.739, 9.212], [1.497, 9.96, 9.095]], "Hf": [[7.523, 4.582, 3.701], [1.798, 6.325, 8.968], [4.878, 9.216, 8.652], [0.256, 6.271, 1.978], [0.322, 2.806, 3.699], [3.338, 0.806, 0.774], [2.387, 8.86, 2.986], [4.894, 5.842, 9.136], [10.265, 2.587, 9.496], [8.858, 0.261, 4.403], [4.713, 6.406, 2.582], [8.489, 2.505, 6.726], [3.784, 7.211, 5.913], [7.885, 0.065, 9.441], [7.206, 7.293, 7.215], [2.51, 0.825, 6.019], [7.791, 2.51, 1.426], [4.218, 2.544, 3.532], [5.428, 3.984, 6.3], [5.84, 0.011, 5.971], [9.782, 5.443, 6.647], [7.847, 7.707, 3.789], [10.051, 10.036, 1.488], [2.294, 3.997, 6.052], [9.571, 7.843, 9.46], [2.519, 4.341, 1.295], [5.828, 10.143, 2.694]], "O": [[3.979, 9.564, 1.945], [10.405, 7.321, 7.521], [7.489, 0.882, 2.625], [4.015, 7.807, 3.932], [1.399, 5.295, 7.306], [9.716, 9.333, 5.514], [4.819, 0.604, 4.295], [8.922, 3.809, 0.048], [1.933, 7.723, 5.64], [3.555, 7.22, 8.075], [5.977, 9.575, 10.396], [8.07, 6.684, 0.268], [8.851, 3.191, 3.118], [1.363, 8.162, 9.451], [0.228, 6.178, 10.398], [1.576, 3.804, 9.801], [5.528, 8.392, 6.535], [8.068, 4.284, 5.773], [1.642, 1.355, 9.609], [6.893, 9.4, 4.536], [7.436, 1.181, 5.626], [6.288, 4.447, 9.612], [8.391, 5.938, 8.275], [9.755, 3.754, 7.809], [8.93, 9.14, 2.985], [8.954, 6.11, 3.071], [4.997, 1.508, 1.93], [5.891, 3.475, 4.371], [6.072, 7.514, 9.013], [9.027, 1.382, 8.318], [3.75, 5.272, 5.398], [3.993, 10.326, 6.92], [4.182, 2.226, 9.708], [3.886, 4.138, 7.946], [3.285, 9.89, 9.57], [0.593, 8.187, 2.245], [10.172, 9.834, 9.687], [5.745, 5.832, 7.096], [6.828, 4.166, 1.899], [4.142, 4.428, 2.553], [0.471, 4.447, 5.124], [2.1, 10.137, 4.427], [3.214, 5.581, 10.191], [8.358, 9.044, 0.466], [5.285, 6.666, 0.71], [1.369, 10.01, 7.275], [1.673, 10.226, 1.457], [0.766, 4.299, 2.258], [8.208, 8.76, 8.211], [6.894, 1.757, 10.162], [10.294, 0.931, 3.06], [1.903, 2.408, 7.271], [9.382, 1.391, 0.575], [2.221, 2.547, 4.448], [9.9, 1.88, 5.385], [6.307, 0.119, 8.009], [8.394, 6.885, 5.652], [6.479, 2.827, 7.549], [6.285, 6.219, 3.906], [2.649, 2.415, 1.885], [6.443, 8.181, 2.296], [4.066, 2.548, 5.833], [2.42, 6.365, 2.208]]}}, "structure_relaxed_by_dft": {"cubic_cell_side_angstrom": 10.404, "positions_angstrom": {"Al": [[0.61, 8.619, 6.399], [6.712, 7.906, 0.496], [2.748, 2.807, 8.811], [7.945, 5.135, 9.856], [5.811, 2.735, 9.192], [1.483, 9.967, 9.086]], "Hf": [[7.522, 4.573, 3.7], [1.806, 6.35, 8.94], [4.867, 9.21, 8.643], [0.224, 6.269, 1.958], [0.329, 2.809, 3.69], [3.338, 0.8, 0.773], [2.382, 8.818, 2.941], [4.892, 5.841, 9.144], [10.257, 2.589, 9.485], [8.851, 0.268, 4.389], [4.731, 6.409, 2.594], [8.483, 2.496, 6.721], [3.811, 7.207, 5.91], [7.88, 0.063, 9.42], [7.204, 7.286, 7.218], [2.498, 0.814, 5.993], [7.779, 2.507, 1.416], [4.219, 2.545, 3.526], [5.429, 3.996, 6.283], [5.83, 0.023, 5.967], [9.778, 5.433, 6.644], [7.847, 7.704, 3.808], [10.034, 10.034, 1.49], [2.294, 3.989, 6.048], [9.568, 7.842, 9.462], [2.518, 4.355, 1.296], [5.822, 10.125, 2.698]], "O": [[3.981, 9.553, 1.939], [0.007, 7.311, 7.526], [7.491, 0.868, 2.618], [4.025, 7.809, 3.94], [1.39, 5.27, 7.307], [9.698, 9.3, 5.491], [4.809, 0.614, 4.295], [8.915, 3.809, 0.055], [1.943, 7.686, 5.673], [3.569, 7.235, 8.083], [5.959, 9.57, 10.394], [8.086, 6.677, 0.279], [8.84, 3.173, 3.115], [1.348, 8.179, 9.454], [0.242, 6.165, 10.37], [1.579, 3.798, 9.806], [5.537, 8.394, 6.535], [8.049, 4.274, 5.769], [1.632, 1.354, 9.604], [6.881, 9.394, 4.533], [7.431, 1.185, 5.609], [6.292, 4.441, 9.593], [8.383, 5.93, 8.271], [9.741, 3.749, 7.807], [8.916, 9.13, 2.974], [8.94, 6.105, 3.076], [5.003, 1.507, 1.929], [5.892, 3.465, 4.363], [6.091, 7.512, 9.019], [9.016, 1.382, 8.314], [3.755, 5.263, 5.406], [3.982, 10.31, 6.911], [4.179, 2.222, 9.699], [3.887, 4.135, 7.953], [3.272, 9.888, 9.556], [0.567, 8.181, 2.205], [10.146, 9.839, 9.682], [5.721, 5.848, 7.091], [6.813, 4.168, 1.898], [4.131, 4.442, 2.564], [0.461, 4.43, 5.119], [2.104, 10.077, 4.414], [3.202, 5.596, 10.187], [8.338, 9.034, 0.458], [5.297, 6.648, 0.709], [1.354, 10.008, 7.263], [1.672, 10.213, 1.451], [0.775, 4.321, 2.279], [8.21, 8.757, 8.193], [6.884, 1.758, 10.147], [10.285, 0.941, 3.045], [1.911, 2.4, 7.269], [9.374, 1.401, 0.572], [2.216, 2.512, 4.455], [9.898, 1.873, 5.378], [6.294, 0.129, 8.001], [8.401, 6.867, 5.66], [6.47, 2.819, 7.533], [6.282, 6.213, 3.933], [2.652, 2.424, 1.884], [6.439, 8.156, 2.3], [4.063, 2.553, 5.824], [2.418, 6.401, 2.215]]}}, "run_times": ["melt and quench on the learned potential PET-MAD-S 1.6, 6 runs (96 to 104 atoms): 3,238 to 9,272 s each on 4 vCPUs (AMD EPYC, Intel Xeon).", "r²SCAN+rVV10 relaxation in VASP, 6 runs (96 to 104 atoms): 256 to 427 s each on 16 vCPUs (AMD EPYC, Intel Xeon).", "r²SCAN response to a field in VASP, 4 runs (96 to 104 atoms): 739 to 1,444 s each on 16 vCPUs (AMD EPYC, Intel Xeon).", "r²SCAN+rVV10 force constants in VASP, 4 runs (96 to 104 atoms): 453 to 1,129 s each on 16 vCPUs (AMD EPYC, Intel Xeon).", "r²SCAN+rVV10 elastic constants in VASP, 6 runs (96 to 104 atoms): 698 to 1,282 s each on 16 vCPUs (AMD EPYC, Intel Xeon).", "HSE06 levels in VASP, 4 runs (96 to 104 atoms): 159 to 341 s each on 16 vCPUs (AMD EPYC, Intel Xeon).", "r²SCAN optical spectrum in VASP, 4 runs (96 to 104 atoms): 460 to 995 s each on 16 vCPUs (AMD EPYC, Intel Xeon)."]}